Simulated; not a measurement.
{"formula": "Ti3VTe8", "space_group": "R-3m", "property": "magnetic ground state among collinear orders", "method": {"name": "r²SCAN+rVV10", "program": "dft", "known_error": "On metals of V to Ni other than oxides and halides in our tests, it told rightly whether a magnet has a net moment or is an antiferromagnet in 82 of 96, made strong magnets' net moments 14% too large on average, and gave moments to 13 of 22 that have no magnetic order. Its competing phases and elements may have used any of our builds. Put on one zero, their energies agreed within 0.13 meV per atom in nine of ten, but about one magnetic run in fifty ended in another state."}, "notes": ["The moments are spins alone, and a site's is that within a sphere whose radius is about 0.4 of its atom's shortest bond.", "A label such as Te2 counts that element's sites, in the structure's order.", "The values with spin–orbit coupling rest on a further run, with no atom moved and the spins started along c. All the others leave it out.", "The polarisation is averaged over about 0.1 eV.", "Moments that are too large can reverse the polarisation's sign, as they do in iron.", "In our tests, without rVV10, r²SCAN made most magnetic metals' net moments too large, a few by over half. A weak moment can be several times too large, and even a large one may not be real."], "caution": "Some of these results are doubtful; see the notes after them.", "values": {"magnetic_order": "ferromagnetic", "kind_of_order_is_decided_in_this_method": false, "net_moment_μB_per_formula_unit": 1.7, "magnetisation_T": 0.059, "site_moments_μB": {"Ti": [0.07, 0.05], "V": 1.77, "Te2": -0.05}, "spin_polarisation_at_fermi_level_percent": 51, "with_spin_orbit": {"sizes_of_spin_moments_μB": {"V": 1.78}, "net_spin_moment_μB_per_formula_unit": 1.64}, "without_it_on_the_same_k_points": {"sizes_of_spin_moments_μB": {"V": 1.75}, "net_spin_moment_μB_per_formula_unit": 1.63}, "list_of_orders": [{"order": "parallel spins", "energy_meV_per_magnetic_atom": 0}, {"order": "spins opposed in none of the V–V pairs at 7.48 Å and all at 8.16 Å", "energy_meV_per_magnetic_atom": 1.3}, {"order": "spins opposed in 2/3 of the V–V pairs at 7.48 Å and 2/3 at 8.16 Å", "energy_meV_per_magnetic_atom": 2.1}, {"order": "spins opposed in 2/3 of the V–V pairs at 7.48 Å and 1/3 at 8.16 Å", "energy_meV_per_magnetic_atom": 8.0}]}, "structure": {"cell": {"a": 7.47, "c": 20.783}, "sites": [["Ti", "9d", 0.5, 0, 0.5], ["V", "3b", 0, 0, 0.5], ["Te", "6c", 0, 0, 0.2499], ["Te", "18h", 0.1658, 0.8342, 0.5824]], "relaxed_in": "r²SCAN+rVV10", "starting_structure": "a calculated one from the Alexandria database"}, "ground_state": {"method": "r²SCAN+rVV10", "program": "dft", "energy_above_hull_meV_per_atom": 37}, "notes_on_the_results": {"notes": ["By their coarse meshes of k-points, the list's energies can be several meV off.", "The crystal's relaxation began in space group C2/m with 12 atoms in the primitive cell, and ended within 0.03 Å of the higher symmetry of space group R-3m.", "The magnetic order is undecided, since the lowest states are too close to rank with confidence. One of them has opposed spins and no net moment, and the values are for another.", "This is the lowest state found from five collinear starts. The list's distances and energies, per V, are from rougher runs with fewer k-points, on the structure relaxed from parallel spins. The list leaves out the state without moments, which lies at +362."]}}